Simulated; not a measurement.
{"formula": "Cs3Sr2US6", "space_group": "C2/m", "property": "Bader charges", "method": {"name": "r²SCAN+rVV10, with Bader's analysis of the density", "program": "our DFT code", "known_error": "In our tests on over 100 crystals, our DFT code's and VASP's mean charges of an element differed by 0.01 e in the median, and by about 0.3 e at most, in perchlorates, where our DFT code's match a calculation with all the electrons."}, "notes": ["A Bader charge is not an oxidation state: in a salt it's usually smaller, and in an alloy it also counts how the atoms share the space.", "Our own script averages the atoms' charges, and gives any maximum of the density on a bond between two like atoms of a non-metal or metalloid to those atoms.", "The values leave out spin–orbit coupling.", "The remaining notes are on the crystal's structure and ground state.", "A partly filled 5f shell has several states in r²SCAN, and a calculation can end in one that is up to 0.1 eV per atom above the lowest, with another gap and another ranking of the magnetic orders.", "The ground state's moments on uranium are the spins alone, without the orbital moments that spin–orbit coupling brings. The real moments on uranium, and their order, may be quite different, or they may vanish.", "r²SCAN puts the filled 5f levels of uranium too high and the empty ones too low, so the real gap may be much wider than r²SCAN's.", "With spin–orbit coupling a gap in r²SCAN+rVV10 is usually too narrow, so it needn't be nearer the real one than the gap without.", "r²SCAN+rVV10 can choose the wrong magnetic order, or give one to a crystal that really has none."], "caution": "The crystal's structure or ground state is in some doubt; see the notes after the results.", "structure": {"cell": {"a": 7.372, "b": 12.737, "c": 8.339, "beta": 106.98}, "sites": [["Cs", "2a", 0, 0, 0], ["Cs", "4g", 0, 0.3241, 0], ["Sr", "4h", 0, 0.1658, 0.5], ["U", "2d", 0, 0.5, 0.5], ["S", "4i", 0.2667, 0, 0.691], ["S", "8j", 0.2112, 0.3508, 0.6862]], "relaxed_in": "r²SCAN+rVV10", "starting_structure": "a calculated one from the Alexandria database"}, "values": {"mean_charges_e": {"Cs": 0.79, "Sr": 1.53, "U": 2.21, "S": -1.27}, "mean_basin_volumes_Å3": {"Cs": 37.2, "Sr": 19.2, "U": 18.6, "S": 34.3}}, "ground_state": {"method": "r²SCAN+rVV10", "program": "our DFT code", "energy_above_hull_meV_per_atom": 0, "magnetic_order": "ferromagnetic", "kind_of_order_is_decided_in_this_method": false}, "notes_on_the_results": {"notes": ["The remaining notes are on the crystal's structure and ground state.", "The magnetic order is undecided, since the lowest states are too close to rank with confidence. The spins lie 7.4 Å or more apart and hardly couple, so they would be paramagnetic at all but the lowest temperatures."]}, "run_times": {"this_property": ["Our DFT code, r²SCAN+rVV10 single point with Bader charges (12 atoms, 100 k-points, spin-polarised): 21 s on 16 vCPUs (AMD EPYC)."]}}